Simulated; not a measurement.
{"material": "amorphous SiO₂/largely crystalline HfO₂ with an oxide layer of 75% Ta and 25% B", "family": "dipole layers between amorphous silica and largely crystalline hafnia", "design": {"dopant": "Ta", "codopant": "B", "share": 25}, "added_cations_1e14_per_cm2": {"B": 1.81, "Ta": 5.44}, "method": "Learned potentials made this structure. NEP89 quenched the two films, and PET-MAD relaxed them, and then, with every mass set to 25 u, melted the middle of the stack at 5000 K, held it at 3200 K for 4.5 ps, cooled it to 1400 K in 9 ps and then to 100 K, and relaxed it. r²SCAN at 500 eV (PAW, Γ point, dipole correction) then relaxed it for up to 12 steps, towards 0.12 eV/Å. Atoms tagged 0 stayed where the potentials put them, and those tagged 2 moved as one body. The undoped stacks' and crystalline oxides' values were calculated beforehand in the DFT code, with the same PAW files. A threshold shift is the vacuum step of a blank, which is the same stack with a layer of HfO₂, less this stack's.", "check_against_measurements": "This method missed its check: for six elements, differences between mean shifts were 0.32 V off, where 0.25 was allowed and predicting no change gives 0.44. That supports a large change's direction, and not its size. The other quantities are unchecked.", "limits": "There is no silicon channel, gate metal or fixed charge, and the layer was put at the interface by hand. The potentials have no explicit long-range electrostatics. PET-MAD's energies favour large dipoles more than r²SCAN's do, so it probably exaggerates differences between layers. The slab's free faces can set its gap. The melt's height is fixed by an assumed volume for each oxide, which the added thickness mostly repeats.", "note": "This is one small glass. Its step scatters from glass to glass by 0.6 to 1.2 V, depending on the layer, so only the mean of many is a prediction. A state's shares are as the DFT code divides it among the atoms, and another division would give other shares.", "zero_of_the_shifts": "The blank only adds HfO₂ to HfO₂, which should shift nothing, yet its vacuum step lies 0.26 ± 0.05 V from that of the stack with no layer, for an unknown cause. So the zero of these shifts is unsure by about that much, and those from the blank were mostly more negative than the measured ones. This layer's mean shift is negative from the blank and positive from the stack with no layer, so the calculation doesn't show which way it moves a threshold.", "threshold_shift_of_all_cells_V": {"mean": -0.189, "standard_error": 0.071, "cells": 127, "mean_from_the_stack_with_no_layer": 0.075}, "r2SCAN": {"vacuum_step_hafnia_less_silica_eV": -1.38, "slab_gap_eV": 3.888, "highest_filled_state_shares": {"Si": 0.0, "O": 0.95, "Hf": 0.04, "B": 0.0, "Ta": 0.0}, "lowest_empty_state_shares": {"Si": 0.01, "O": 0.35, "Hf": 0.08, "B": 0.01, "Ta": 0.54}, "threshold_shift_V": -0.225, "largest_force_left_eV_per_angstrom": 0.08, "dopants": {"B": {"effective_coordination_number": 2.99, "oxygen_bond_angstrom": 1.368, "share_of_its_oxygens_on_Si": 0.33, "share_of_its_oxygens_on_Hf": 0.17}, "Ta": {"effective_coordination_number": 4.97, "oxygen_bond_angstrom": 1.93, "share_of_its_oxygens_on_Si": 0.15, "share_of_its_oxygens_on_Hf": 0.63}}, "Si_O_Si_bridges": 44, "oxygens_on_one_Si": 8, "O_O_bonds": 0}, "structure_from_the_learned_potentials": {"cell_angstrom": [10.5, 10.5, 30.0], "elements": "Si Si O O Si O O Si O Si Si Si O O O O Si Si O O O O Si O O O O O Si O Si O O O O O Si O Si O Si O O O O O O O O O Si O Si Si Si Si O Si O O O O O Si Si O O O O O O Si O Hf O Hf O O O O O O O O O Hf O Hf Hf O O O O O O Hf Hf O Hf Hf O O O O O O Hf Hf O Hf Hf Hf O O Hf O Hf O O Hf O Hf O O Hf Hf O Hf O O O O O O Hf O O O O Hf O Hf O O B O O Ta O O O O O Ta O O O Ta Ta O O O O O O O Ta Ta B O", "tags": "01100001000110100010110101011010010101101011100000010111000111101101010122212111112121121221121211112112222111212221222222221211222111221122111111111111111111111111111111", "positions_angstrom": [[4.136, 7.156, 6.512], [9.261, 10.075, 13.076], [7.662, 2.581, 11.169], [8.192, 3.64, 8.831], [0.783, 10.255, 6.164], [3.46, 0.611, 9.196], [5.888, 6.121, 8.731], [4.317, 6.311, 11.865], [10.328, 5.417, 8.109], [1.398, 2.364, 6.658], [1.23, 7.497, 6.083], [4.839, 8.022, 14.082], [9.436, 9.572, 11.571], [1.045, 3.868, 6.234], [2.758, 2.924, 10.434], [9.166, 0.664, 9.029], [3.33, 0.616, 7.589], [4.938, 7.411, 9.128], [5.217, 6.698, 13.161], [4.761, 0.127, 7.05], [6.703, 2.762, 13.625], [8.326, 8.947, 13.843], [5.347, 4.935, 7.709], [9.957, 3.859, 20.956], [4.253, 4.158, 8.618], [4.487, 9.125, 12.96], [7.31, 9.97, 7.265], [1.24, 6.199, 10.048], [0.142, 9.182, 10.582], [4.71, 5.647, 6.393], [8.732, 3.442, 10.338], [0.608, 2.029, 8.039], [0.932, 1.259, 5.529], [0.82, 0.094, 10.052], [3.703, 7.352, 8.071], [4.625, 4.844, 11.253], [5.804, 9.42, 7.334], [5.059, 2.359, 10.393], [9.248, 5.502, 12.462], [8.168, 1.87, 6.884], [0.041, 1.392, 9.418], [9.794, 10.191, 6.761], [8.48, 0.973, 13.084], [6.09, 0.602, 12.202], [2.756, 6.354, 12.278], [0.265, 6.257, 5.64], [1.03, 7.616, 7.713], [5.348, 8.243, 6.266], [2.071, 10.156, 7.183], [5.714, 8.797, 8.837], [7.937, 3.423, 7.257], [10.159, 2.631, 10.389], [8.584, 0.428, 7.508], [3.64, 1.511, 10.507], [4.189, 3.734, 10.174], [1.392, 6.783, 11.558], [6.418, 3.913, 7.08], [10.377, 4.962, 6.547], [2.784, 7.264, 5.656], [4.524, 7.374, 10.664], [1.299, 8.403, 11.416], [8.889, 4.928, 10.994], [9.177, 4.257, 13.492], [0.256, 6.779, 8.878], [4.661, 0.216, 12.898], [5.981, 8.644, 15.062], [2.973, 2.084, 6.959], [9.962, 8.039, 9.585], [0.846, 8.879, 5.313], [0.202, 6.193, 12.468], [8.918, 4.305, 6.302], [7.201, 1.754, 12.456], [3.515, 0.306, 24.623], [10.135, 7.304, 23.159], [6.001, 2.054, 22.859], [8.472, 5.455, 20.605], [5.999, 5.553, 22.866], [4.691, 7.178, 20.889], [9.602, 2.172, 19.008], [1.697, 2.388, 19.616], [4.595, 0.84, 14.376], [1.69, 5.237, 19.478], [0.75, 9.052, 22.867], [9.814, 7.027, 20.916], [0.747, 5.555, 22.872], [0.671, 0.547, 19.524], [4.244, 3.778, 21.041], [2.222, 2.055, 24.251], [5.718, 2.263, 15.198], [8.764, 3.803, 24.628], [8.724, 2.059, 22.664], [3.169, 3.406, 17.513], [7.388, 0.848, 19.978], [3.477, 2.061, 22.667], [6.145, 3.434, 16.78], [10.135, 3.804, 23.156], [3.523, 1.979, 20.486], [8.553, 8.145, 17.524], [0.427, 3.771, 18.895], [5.711, 0.185, 19.214], [6.0, 9.053, 22.864], [1.69, 9.058, 15.896], [7.226, 6.529, 19.391], [3.476, 9.052, 22.67], [3.513, 3.803, 24.626], [8.722, 5.553, 22.671], [2.221, 5.553, 24.256], [2.998, 8.993, 20.666], [9.886, 0.593, 21.032], [5.399, 7.339, 18.824], [2.221, 9.052, 24.254], [8.103, 6.254, 17.399], [8.764, 0.306, 24.618], [8.762, 7.304, 24.629], [7.47, 9.052, 24.252], [6.316, 9.246, 17.752], [10.138, 0.304, 23.151], [6.322, 3.802, 24.677], [3.472, 5.553, 22.669], [7.472, 2.055, 24.248], [3.512, 7.303, 24.624], [4.888, 0.304, 23.153], [6.325, 0.306, 24.677], [1.072, 3.802, 24.683], [3.406, 5.562, 20.573], [7.47, 5.552, 24.254], [4.133, 3.527, 15.081], [4.705, 4.703, 17.053], [1.075, 0.305, 24.677], [1.072, 7.306, 24.687], [6.322, 7.304, 24.68], [7.123, 0.733, 15.929], [4.806, 0.403, 21.06], [2.251, 0.342, 20.812], [4.884, 3.803, 23.152], [8.724, 9.05, 22.669], [0.766, 6.968, 17.375], [7.437, 3.672, 20.562], [0.75, 2.056, 22.864], [4.885, 7.302, 23.153], [0.615, 0.526, 17.531], [0.64, 7.083, 19.424], [2.848, 5.439, 16.12], [3.522, 7.47, 17.848], [8.241, 7.561, 14.013], [0.558, 3.585, 16.888], [1.09, 4.142, 14.522], [7.462, 9.043, 16.218], [8.078, 7.259, 15.336], [6.084, 6.359, 17.053], [3.487, 0.722, 11.886], [1.21, 9.043, 19.419], [3.587, 7.657, 14.974], [0.776, 0.1, 15.732], [9.141, 10.229, 16.066], [2.116, 7.202, 20.854], [9.51, 5.409, 18.797], [9.867, 3.756, 15.193], [2.402, 7.265, 16.454], [4.453, 9.12, 19.334], [0.113, 10.303, 13.904], [8.268, 6.694, 12.979], [8.832, 4.886, 16.15], [4.609, 5.42, 18.947], [4.567, 1.638, 18.801], [1.916, 1.572, 15.376], [8.55, 2.144, 20.606], [2.361, 3.402, 15.821], [8.476, 0.914, 15.844], [9.227, 1.994, 15.54]]}, "structure_after_r2SCAN": {"cell_angstrom": [10.5, 10.5, 30.0], "elements": "Si Si O O Si O O Si O Si Si Si O O O O Si Si O O O O Si O O O O O Si O Si O O O O O Si O Si O Si O O O O O O O O O Si O Si Si Si Si O Si O O O O O Si Si O O O O O O Si O Hf O Hf O O O O O O O O O Hf O Hf Hf O O O O O O Hf Hf O Hf Hf O O O O O O Hf Hf O Hf Hf Hf O O Hf O Hf O O Hf O Hf O O Hf Hf O Hf O O O O O O Hf O O O O Hf O Hf O O B O O Ta O O O O O Ta O O O Ta Ta O O O O O O O Ta Ta B O", "tags": "01100001000110100010110101011010010101101011100000010111000111101101010122212111112121121221121211112112222111212221222222221211222111221122111111111111111111111111111111", "positions_angstrom": [[4.136, 7.156, 6.512], [9.142, 9.978, 13.133], [7.643, 2.524, 11.185], [8.192, 3.64, 8.831], [0.783, 10.255, 6.164], [3.46, 0.611, 9.196], [5.888, 6.121, 8.731], [4.294, 6.273, 11.858], [10.328, 5.417, 8.109], [1.398, 2.364, 6.658], [1.23, 7.497, 6.083], [4.646, 7.927, 14.124], [9.414, 9.524, 11.624], [1.045, 3.868, 6.234], [2.767, 2.911, 10.448], [9.166, 0.664, 9.029], [3.33, 0.616, 7.589], [4.938, 7.411, 9.128], [5.129, 6.638, 13.204], [4.761, 0.127, 7.05], [6.628, 2.688, 13.655], [8.109, 8.893, 13.83], [5.347, 4.935, 7.709], [9.739, 3.637, 21.135], [4.253, 4.158, 8.618], [4.428, 9.058, 12.993], [7.31, 9.97, 7.265], [1.207, 6.179, 10.056], [0.119, 9.162, 10.622], [4.71, 5.647, 6.393], [8.703, 3.408, 10.352], [0.608, 2.029, 8.039], [0.932, 1.259, 5.529], [0.792, 0.082, 10.091], [3.703, 7.352, 8.071], [4.645, 4.813, 11.25], [5.804, 9.42, 7.334], [5.063, 2.337, 10.383], [9.21, 5.44, 12.527], [8.168, 1.87, 6.884], [0.04, 1.385, 9.424], [9.794, 10.191, 6.761], [8.432, 0.918, 13.109], [6.048, 0.542, 12.212], [2.728, 6.283, 12.233], [0.265, 6.257, 5.64], [1.03, 7.616, 7.713], [5.348, 8.243, 6.266], [2.071, 10.156, 7.183], [5.714, 8.797, 8.837], [7.937, 3.423, 7.257], [10.144, 2.623, 10.392], [8.584, 0.428, 7.508], [3.642, 1.497, 10.511], [4.195, 3.714, 10.169], [1.345, 6.735, 11.577], [6.418, 3.913, 7.08], [10.377, 4.962, 6.547], [2.784, 7.264, 5.656], [4.527, 7.346, 10.667], [1.256, 8.358, 11.463], [8.836, 4.872, 11.058], [9.116, 4.203, 13.573], [0.256, 6.779, 8.878], [4.615, 0.144, 12.895], [5.719, 8.493, 15.216], [2.973, 2.084, 6.959], [9.96, 8.037, 9.59], [0.846, 8.879, 5.313], [0.174, 6.118, 12.504], [8.918, 4.305, 6.302], [7.158, 1.7, 12.473], [3.274, 0.078, 24.807], [9.894, 7.075, 23.344], [5.76, 1.826, 23.044], [8.3, 5.245, 20.776], [5.758, 5.325, 23.051], [4.528, 6.917, 21.086], [9.373, 1.984, 19.176], [1.481, 2.161, 19.754], [4.51, 0.763, 14.372], [1.476, 4.986, 19.708], [0.509, 8.824, 23.051], [9.643, 6.799, 21.104], [0.507, 5.326, 23.057], [0.434, 0.33, 19.696], [4.031, 3.544, 21.212], [1.981, 1.826, 24.436], [5.626, 2.152, 15.219], [8.523, 3.574, 24.812], [8.484, 1.831, 22.848], [2.982, 3.244, 17.666], [7.115, 0.691, 20.188], [3.236, 1.833, 22.852], [5.995, 3.217, 16.893], [9.894, 3.575, 23.341], [3.276, 1.756, 20.67], [8.359, 7.978, 17.606], [0.235, 3.551, 19.017], [5.474, -0.025, 19.388], [5.759, 8.824, 23.048], [1.525, 8.907, 16.078], [7.084, 6.353, 19.556], [3.235, 8.823, 22.855], [3.272, 3.575, 24.81], [8.481, 5.324, 22.855], [1.98, 5.324, 24.44], [2.797, 8.827, 20.848], [9.647, 0.385, 21.2], [5.235, 7.098, 19.028], [1.98, 8.824, 24.439], [7.957, 6.091, 17.554], [8.523, 0.078, 24.802], [8.521, 7.075, 24.814], [7.229, 8.824, 24.436], [6.153, 9.152, 17.879], [9.897, 0.076, 23.335], [6.082, 3.574, 24.861], [3.231, 5.324, 22.854], [7.231, 1.826, 24.432], [3.271, 7.074, 24.809], [4.647, 0.076, 23.337], [6.084, 0.077, 24.862], [0.831, 3.574, 24.868], [3.211, 5.334, 20.757], [7.229, 5.324, 24.439], [3.99, 3.341, 15.231], [4.554, 4.492, 17.189], [0.834, 0.076, 24.862], [0.831, 7.077, 24.871], [6.081, 7.076, 24.864], [6.936, 0.569, 15.954], [4.534, 0.145, 21.235], [1.992, 0.143, 21.014], [4.643, 3.575, 23.336], [8.483, 8.821, 22.853], [0.766, 6.782, 17.568], [7.224, 3.496, 20.735], [0.509, 1.827, 23.048], [4.644, 7.073, 23.338], [0.392, 0.339, 17.693], [0.474, 6.865, 19.597], [2.769, 5.265, 16.22], [3.605, 7.382, 17.718], [8.092, 7.509, 14.052], [0.386, 3.412, 17.009], [0.958, 3.963, 14.663], [7.23, 8.914, 16.324], [7.896, 7.206, 15.368], [5.97, 6.106, 17.234], [3.468, 0.681, 11.87], [1.003, 8.843, 19.608], [3.295, 7.53, 14.863], [0.591, -0.076, 15.893], [8.95, 10.088, 16.181], [1.968, 7.008, 20.978], [9.352, 5.222, 18.947], [9.709, 3.63, 15.288], [2.325, 7.102, 16.504], [4.27, 8.857, 19.525], [-0.048, 10.126, 14.055], [8.229, 6.628, 13.033], [8.741, 4.818, 16.239], [4.352, 5.262, 19.084], [4.301, 1.399, 18.984], [1.772, 1.374, 15.554], [8.33, 1.957, 20.784], [2.21, 3.208, 15.957], [8.294, 0.767, 15.929], [8.999, 1.879, 15.64]]}, "run_times": ["melt and quench of 2 cells with the learned potential PET-MAD, 64 runs (170 atoms): 2,229 to 7,857 s each on 4 vCPUs (AMD EPYC, Intel Xeon).", "r²SCAN relaxation, 128 runs (170 atoms): 117 to 1,176 s each on 16 vCPUs (AMD EPYC, Intel Xeon).", "HSE06 single point, 4 runs (170 atoms): 427 to 1,407 s each on 16 vCPUs (AMD EPYC, Intel Xeon)."]}